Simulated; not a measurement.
{"formula": "CoRh2IrO8", "space_group": "P2/m", "property": "magnetic ordering temperature, exchange couplings and magnons", "method": {"name": "r²SCAN linear response, with a classical Monte Carlo", "program": "The DFT code and UppASD 6.0.2", "known_error": "Our tests had too few crystals with such spins to give its error, but a weak ferromagnet's temperature can be over ten times too high."}, "notes": ["These values belong to the calculated collinear order, which may well not be the real one, and another order would have others.", "The spins are turned slightly, with all the electrons free to relax, and the energy is mapped on E = −Σ J e·e over pairs of unit vectors, so a positive J favours parallel spins.", "The response is on a k-mesh of 792 points, with 132 empty bands and a smearing of 0.1 eV.", "The response leaves out the U with which the crystal was relaxed.", "The Curie–Weiss temperature is much rougher than an ordering temperature, and can have the wrong sign where couplings compete.", "An element's sites are numbered as they come in the structure.", "The values leave out spin–orbit coupling.", "The remaining notes are on the crystal's structure and ground state.", "r²SCAN+U can choose the wrong magnetic order, or give one to a crystal that really has none."], "caution": "Some of these results are doubtful; see the notes after them.", "values": {"curie_temperature_K": null}, "structure": {"cell": {"a": 4.442, "b": 6.079, "c": 4.457, "beta": 90.07}, "sites": [["Co", "1a", 0, 0, 0], ["Rh", "2l", 0.5, 0.2452, 0.5], ["Ir", "1b", 0, 0.5, 0], ["O", "2m", 0.298, 0, 0.6964], ["O", "2n", 0.3006, 0.5, 0.6958], ["O", "4o", 0.1913, 0.2446, 0.1877]], "relaxed_in": "r²SCAN+U (U = 2.3 eV on Co)", "starting_structure": "a calculated one from the Alexandria database"}, "ground_state": {"method": "r²SCAN+U", "program": "dft", "energy_above_hull_meV_per_atom": 14, "magnetic_order": "ferrimagnetic"}, "notes_on_the_results": {"notes": ["None of the figures below is given as a value, since its spins lie on molecules or small clusters, whose atoms turn together, and the model takes each atom for a spin of its own.", "An oxide or a halide without a gap is often a false metal, whose couplings can be far from the real crystal's.", "In this calculation it is a metal. Its spins are Co 0.15, Rh 0.32, Ir 0.45 and O1 0.15 μB, with what they induce around them.", "The chief couplings in meV, each with the first atom's number of such neighbours and how their spins lie: Co–O1 +4.0 (2 at 1.89 Å, parallel); Rh–O1 +8.4 (2 at 1.95 Å, parallel); O1–O1 −3.5 (1 at 2.51 Å, parallel); Rh–Rh +3.7 (1 at 2.98 Å, parallel), +0.39 (1 at 3.10 Å, parallel); Co–Ir +0.9 (2 at 3.04 Å, opposed); Co–Rh +0.9 (8 at 3.48 Å, parallel); Rh–Ir −1.2 (2 at 3.51 Å, opposed), +0.2 (2 at 3.51 Å, opposed). They are chosen by strength, number and nearness, and the strongest left out is Ir–Ir −2.5 (2 at 6.29 Å, parallel), +0.3 (2 at 6.29 Å, parallel).", "All of one atom's couplings add up to: Co +12.4, Rh +21.0, Ir +11.6, O1 +24.4 meV. In such a sum each counts as positive where it favours this order. The model fades them out between 7 and 14 Å, and each sum is of the faded ones, though the chief couplings are given whole. Couplings that aren't listed change these sums markedly. In the model, parallel spins lie 3.2 meV per spin above this order, with the structure held.", "Cooled in UppASD, the model ends in a spiral or canted state, 1.4 meV per spin below this order. That gain is 12.6% of the cooled state's energy. In that state the Rh–Ir pairs at 3.51 Å that are opposed in this order have a mean cosine of −0.01, and the Rh–Rh pairs at 7.01 Å that are parallel in this order have a mean cosine of −1.00.", "In a classical Monte Carlo (UppASD) the cooled state orders at 63 K, against 99 K in mean field. That state isn't the collinear order that was calculated. Couplings from small turns may not hold so far from the calculated order, so they suggest only that turning some spins would lower it. Moments this small change their size as they turn, which the model leaves out, so the temperatures may be wrong by a factor of two or more. The Curie–Weiss temperature is +21 K. In a ferrimagnet the Curie–Weiss temperature describes only the susceptibility far above the transition, and says little about the transition itself.", "The remaining notes are on the crystal's structure and ground state.", "The crystal's structure is within 0.1 Å of space group Cmmm.", "The crystal's relaxation began in space group Cmmm with 12 atoms in the primitive cell, and didn't keep that symmetry.", "The crystal comes out as a metal with its U, which suits insulators: a U favours moments, and an order of charges or orbitals that would open a gap can be missed."]}, "run_times": {"this_property": ["r²SCAN single point (12 atoms, 108 k-points, spin-polarised, light settings): 15 s on 4 vCPUs (AMD EPYC).", "r²SCAN single point with exchange couplings (12 atoms, 792 k-points, spin-polarised): 2.3 h on 16 vCPUs (AMD EPYC).", "UppASD, classical Heisenberg Monte Carlo temperature scan with the model's ground state (6 spins and 1,752 couplings per cell, supercells of some thousands of spins): 61 s on 16 vCPUs (AMD EPYC).", "Together these used 37 vCPU-hours."]}}